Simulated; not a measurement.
{"formula": "SrNi3", "space_group": "R-3m", "property": "plasma frequency and Fermi velocity", "method": {"name": "r²SCAN", "program": "The DFT code and BoltzTraP2 26.3.1", "known_error": "In our tests on 28 metals, its plasma frequencies missed the measured ones by 13% in the median and were mostly too high, most of all in the magnets Fe and FeSn, at 1.7 and 2.6 times the measured."}, "notes": ["BoltzTraP2 interpolated the bands from 819 irreducible k-points. The sums over the Fermi surface are at 300 K, without spin–orbit coupling. The plasma frequency is Drude's, unscreened. All electrons are taken to have one mean free path λ, which isn't calculated. Correlations that make electrons heavier are left out.", "These are the figures of the magnetic order that is given, and can change much with that order."], "caution": "The crystal's structure or ground state is in some doubt; see the notes after the results.", "structure": {"cell": {"a": 4.038, "c": 15.322}, "sites": [["Sr", "3a", 0, 0, 0], ["Ni", "3b", 0, 0, 0.5], ["Ni", "6c", 0, 0, 0.1847]], "relaxed_in": "r²SCAN", "starting_structure": "a calculated one from the Alexandria database"}, "values": {"plasma_frequency_eV": 3.97, "rms_fermi_velocity_1e5_m_per_s": 3.54, "resistivity_times_mean_free_path_1e-16_ohm_m2": 13.9, "lowest_plasma_frequency_eV": 1.9, "highest_plasma_frequency_eV": 4.68, "resistivity_times_mean_free_path_along_best_axis_1e-16_ohm_m2": 9.91, "resistivity_times_mean_free_path_along_worst_axis_1e-16_ohm_m2": 72.5, "spin_polarisation_of_current_percent": 56}, "ground_state": {"method": "r²SCAN", "program": "dft", "energy_above_hull_meV_per_atom": 27, "magnetic_order": "ferromagnetic", "kind_of_order_is_decided_in_this_method": false}, "notes_on_the_results": {"notes": ["The plasma frequency is 4.68 eV in the ab plane and 1.90 along c, with a root mean square of 3.97.", "The resistivity times λ is 9.91 × 10⁻¹⁶ Ω m² in the ab plane and 72.5 along c, with a harmonic mean of 13.9.", "The mean plasma frequency is 3.51 eV for the majority spin and 1.87 eV for the minority spin, which add in squares. In these sums the two spins have 0.31 and 0.56 states per eV and atom, with root-mean-square velocities of 5.21 and 2.08 × 10⁵ m/s. With one relaxation time, the current's spin polarisation is 56%, in favour of the majority spin.", "The remaining notes are on the crystal's structure and ground state.", "The magnetic order is undecided, since the lowest states are too close to rank with confidence. DFT often gives a metal weak moments that the real one lacks, so this one's may not be real."]}, "run_times": {"this_property": ["r²SCAN single point with band energies, 5 runs (4 atoms, 4,000 k-points, spin-polarised): from 16 s (bands at 366 k-points) to 26 s (bands at 819 k-points) on 16 vCPUs (AMD EPYC), summing to 1.7 min.", "BoltzTraP2, band interpolation and Boltzmann transport, 3 runs (4 atoms, 10 bands): from 17 s (133 irreducible k-points) to 18 s (366 irreducible k-points) on 4 vCPUs (Intel Xeon), summing to 52 s.", "Together these used 30 vCPU-minutes."]}}